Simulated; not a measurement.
{"formula": "SrAg3As2", "space_group": "C2/m", "property": "vacancy", "of": {"defect": "Sr vacancy", "charge": 0}, "method": {"name": "r²SCAN supercell, relaxed in a fixed cell", "program": "dft", "known_error": "In 25 pure metals the vacancy's energy was 0.3 eV from the measured one on average and up to 1.1 eV off; no alloy or metallic compound was checked, and of magnetic compounds only two oxides, whose O vacancies were 0.3 and 0.9 eV too high."}, "notes": ["It is in a supercell of 72 atoms that repeats every 10.8 Å.", "In the compound the chemical potential of Sr is at most its element's, and wherever it is lower, the vacancy costs less by as much."], "caution": "Some of these results are doubtful; see the notes after them.", "values": {"formation_energy_with_its_atom_put_in_its_element_eV": 3.57, "the_same_with_no_atom_moved_eV": 3.74, "element_as": "fcc Sr (space group Fm-3m, ferromagnetic in r²SCAN, unlike the real metal; the moments lower that metal by about 8 meV per Sr atom)", "change_of_net_moment_muB": 0.0}, "structure": {"cell": {"a": 16.483, "b": 4.393, "c": 7.915, "beta": 115.71}, "sites": [["Sr", "4i", 0.1444, 0, 0.0617], ["Ag", "4i", 0.0538, 0, 0.3945], ["Ag", "4i", 0.3112, 0, 0.559], ["Ag", "4i", 0.4001, 0, 0.3186], ["As", "4i", 0.2012, 0, 0.7215], ["As", "4i", 0.4829, 0, 0.8274]], "relaxed_in": "r²SCAN", "starting_structure": "a calculated one from the Alexandria database"}, "ground_state": {"method": "r²SCAN", "program": "dft", "energy_above_hull_meV_per_atom": 29, "magnetic_order": "none"}, "notes_on_the_results": {"notes": ["The energy with no atom moved is rough, since it adds the gain by relaxing as found on the relaxation's coarser k-points.", "Relaxing moves the nearest atoms: 7 As by 0.04 Å outwards on average; 8 Ag by between 0.19 Å inwards and 0.05 Å outwards.", "The final run's finer k-points lowered the vacancy's energy by 0.13 eV, which is included. A learned potential (PET-OMat) gave DFT its first guess, and found no other low minimum by pushing the atoms around this vacancy."]}, "run_times": {"this_property": ["The learned potential PET-OMat, relaxations of a supercell with a vacancy (71 atoms, 1 defect position): 58 s on 16 vCPUs (AMD EPYC).", "r²SCAN relaxation in a fixed cell, 2 runs (12 k-points): 49 s (72 atoms, 4 steps) and 57 s (71 atoms, 5 steps) on 16 vCPUs (AMD EPYC).", "r²SCAN single point, 5 runs: from 68 s (71 atoms, 12 k-points, spin-polarised) to 6.2 min (71 atoms, 120 k-points) on 16 vCPUs, summing to 13 min.", "r²SCAN single point (12 atoms, 72 k-points): 18 s on 4 vCPUs (Intel Xeon).", "Together these used 4.3 vCPU-hours.", "Its runs, timed or not, include those on the perfect crystal, but not any shared ones behind its element's energy."]}}